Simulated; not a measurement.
{"formula": "HfMnRh2", "space_group": "Fm-3m", "property": "Bader charges", "method": {"name": "r²SCAN, with Bader's analysis of the density", "program": "our DFT code", "known_error": "In our tests on over 100 crystals, our DFT code's and VASP's mean charges of an element differed by 0.01 e in the median, and by about 0.3 e at most, in perchlorates, where our DFT code's match a calculation with all the electrons."}, "notes": ["A Bader charge is not an oxidation state: in a salt it's usually smaller, and in an alloy it also counts how the atoms share the space.", "Our own script averages the atoms' charges, and gives any maximum of the density on a bond between two like atoms of a non-metal or metalloid to those atoms.", "Electrons between the atoms, as in an electride, count as an atom's unless the density has a maximum there.", "The values leave out spin–orbit coupling.", "The remaining notes are on the crystal's structure and ground state.", "r²SCAN can give a metal moments that are too large, or that the real one lacks, and can choose the wrong order."], "values": {"mean_charges_e": {"Hf": 1.72, "Mn": 0.71, "Rh": -1.21}, "mean_basin_volumes_Å3": {"Hf": 12.4, "Mn": 11.5, "Rh": 19.3}}, "structure": {"cell": {"a": 6.301}, "sites": [["Hf", "4a", 0, 0, 0], ["Mn", "4b", 0.5, 0.5, 0.5], ["Rh", "8c", 0.25, 0.25, 0.25]], "relaxed_in": "r²SCAN", "starting_structure": "a calculated one from the Open Quantum Materials Database"}, "ground_state": {"method": "r²SCAN", "program": "our DFT code", "energy_above_hull_meV_per_atom": 0, "magnetic_order": "ferromagnetic"}, "notes_on_the_results": {"notes": ["The remaining notes are on the crystal's structure and ground state.", "Spin–orbit coupling takes the ground state's density of states at the Fermi level from 0.26 to 0.19 per eV per atom."]}, "run_times": {"this_property": ["Our DFT code, r²SCAN single point with Bader charges (4 atoms, 15×15×15 k-mesh, spin-polarised): 37 s on 4 vCPUs (AMD EPYC)."]}}